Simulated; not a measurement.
{"formula": "NiFe2Br8", "space_group": "C2/m", "property": "Bader charges", "method": {"name": "r²SCAN+U+rVV10 (U = 2.4 eV on Ni and 2.5 eV on Fe), with Bader's analysis of the density", "program": "our DFT code", "known_error": "In our tests on over 100 crystals, our DFT code's and VASP's mean charges of an element differed by 0.01 e in the median, and by about 0.3 e at most, in perchlorates, where our DFT code's match a calculation with all the electrons."}, "notes": ["A Bader charge is not an oxidation state: in a salt it's usually smaller, and in an alloy it also counts how the atoms share the space.", "Our own script averages the atoms' charges, and gives any maximum of the density on a bond between two like atoms of a non-metal or metalloid to those atoms.", "The remaining notes are on the crystal's structure and ground state.", "A non-collinear magnetic order, of which none was calculated, may be lower.", "In our tests on five chlorides and bromides, the gap in r²SCAN with a U was up to 1.5 eV too narrow.", "r²SCAN+U+rVV10 can choose the wrong magnetic order, or give one to a crystal that really has none."], "caution": "The crystal's structure or ground state is in some doubt; see the notes after the results.", "values": {"mean_charges_e": {"Ni": 1.02, "Fe": 1.41, "Br": -0.48}, "mean_basin_volumes_Å3": {"Ni": 11.3, "Fe": 12.3, "Br": 35.6}}, "structure": {"cell": {"a": 13.179, "b": 7.82, "c": 6.231, "beta": 92.26}, "sites": [["Ni", "2a", 0, 0, 0], ["Fe", "4i", 0.1713, 0, 0.6179], ["Br", "4i", 0.1662, 0, 0.2374], ["Br", "4i", 0.3397, 0, 0.7255], ["Br", "8j", 0.0797, 0.231, 0.7682]], "relaxed_in": "r²SCAN+U+rVV10 (U = 2.4 eV on Ni and 2.5 eV on Fe)", "starting_structure": "a calculated one from the Open Quantum Materials Database"}, "ground_state": {"method": "r²SCAN+U+rVV10", "program": "our DFT code", "energy_above_hull_meV_per_atom": 59, "magnetic_order": "antiferromagnetic"}, "notes_on_the_results": {"notes": ["The remaining notes are on the crystal's structure and ground state.", "The crystal's relaxation moved far from the starting structure."]}, "run_times": {"this_property": ["Our DFT code, r²SCAN+U+rVV10 single point with Bader charges (22 atoms, 72 k-points, spin-polarised): 55 s on 16 vCPUs (Intel Xeon)."]}}